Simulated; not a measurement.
{"series": "On fluorinated wurtzite ZnO(10-10), with 11.9 F per nm², one Zn atom takes one I after another", "what_changes": "their number", "about": "These values are gathered from the members' own records, and the series may have further members that aren't given here. A pair of members is compared in the methods that have both. The methods disagree on it if two put it in opposite orders, each by more than any stated margin, and it's otherwise too close to tell if one is within that margin. Signs are counted likewise. A percentage is null where the mean size is within the margin. Agreement between methods doesn't show that they're right.", "quantities": [{"quantity": "the energy to take up the last ligand from its acid, in eV", "methods_and_checks": ["A model of a step in thermal atomic layer etching. Materials and reagents are varied systematically, so this pair needn't be a known or workable etch. Each value is the energy of its equation's right side less the left, so a large positive one is a very unfavourable step. What isn't in square brackets is a gas. Each gas is the one written molecule, though some would condense or form dimers, as those of Al and Ga do strongly. Plane-wave PAW DFT, with no zero-point terms. Learned potentials proposed the structures, r²SCAN+rVV10 converged them, and any other method is a single point on those. RPBE has no dispersion term, so can put a state that dispersion binds, as it does a large adsorbed molecule, far too high. This sort missed our check against the temperatures at which chlorosilanes and TiCl₄ begin to etch fluoride powders, which tests only an order. Over 17 cases, the energy of an atom's whole removal from one flat face in r²SCAN+rVV10 put 28 of 38 like pairs (74%) in the measured order, where the mark was 75% and chance gives 50%. Those cases rest on seven slabs, and no other ligand or sort of surface was tested. With two or more ligands on the atom, one search alone can miss a far lower form. "], "members": [{"member": "1", "note": "[surface] + HI → [Zn with 1 I] + HF. The whole face can rebuild to a lower form.", "r²SCAN+rVV10": -0.89, "HSE06-D3(BJ)": -1.11, "rev-vdW-DF2": -0.83, "ωB97M-V": -0.87}, {"member": "2", "note": "[Zn with 1 I] + HI → [Zn with 2 I] + HF. With 2 I, 1 of the surface's own O has changed site. That state's energy includes this, on which the methods can differ much. With 2 I, the Zn atom has moved 4.2 Å from its site, and is already partly removed. The whole face can rebuild to a lower form.", "r²SCAN+rVV10": -0.83, "HSE06-D3(BJ)": -0.81, "RPBE": -0.07, "ωB97M-V": -0.82}]}, {"quantity": "the energy for the atom to leave with its ligands, in eV", "methods_and_checks": ["A model of a step in thermal atomic layer etching. Materials and reagents are varied systematically, so this pair needn't be a known or workable etch. Each value is the energy of its equation's right side less the left, so a large positive one is a very unfavourable step. What isn't in square brackets is a gas. Each gas is the one written molecule, though some would condense or form dimers, as those of Al and Ga do strongly. Plane-wave PAW DFT, with no zero-point terms. Learned potentials proposed the structures, r²SCAN+rVV10 converged them, and any other method is a single point on those. RPBE has no dispersion term, so can put a state that dispersion binds, as it does a large adsorbed molecule, far too high. This sort missed our check against the temperatures at which chlorosilanes and TiCl₄ begin to etch fluoride powders, which tests only an order. Over 17 cases, the energy of an atom's whole removal from one flat face in r²SCAN+rVV10 put 28 of 38 like pairs (74%) in the measured order, where the mark was 75% and chance gives 50%. Those cases rest on seven slabs, and no other ligand or sort of surface was tested. With two or more ligands on the atom, one search alone can miss a far lower form. "], "members": [{"member": "1", "note": "[Zn with 1 I] → [vacancy] + ZnFI. Around the vacancy, 1 of the surface's own O has changed site. That state's energy includes this, on which the methods can differ much. The whole face can rebuild to a lower form.", "r²SCAN+rVV10": 2.71, "HSE06-D3(BJ)": 2.67, "rev-vdW-DF2": 2.18, "RPBE": 1.04, "ωB97M-V": 2.58}, {"member": "2", "note": "[Zn with 2 I] → [vacancy] + ZnI₂. With 2 I, 1 of the surface's own O has changed site. That state's energy includes this, on which the methods can differ much. With 2 I, the Zn atom has moved 4.2 Å from its site, and is already partly removed. Around the vacancy, 1 of the surface's own O has changed site. That state's energy includes this, on which the methods can differ much. The whole face can rebuild to a lower form.", "r²SCAN+rVV10": 2.64, "HSE06-D3(BJ)": 2.47, "rev-vdW-DF2": 1.91, "ωB97M-V": 2.49}]}, {"quantity": "the energy of the whole removal from this site, in eV", "methods_and_checks": ["A model of a step in thermal atomic layer etching. Materials and reagents are varied systematically, so this pair needn't be a known or workable etch. Each value is the energy of its equation's right side less the left, so a large positive one is a very unfavourable step. What isn't in square brackets is a gas. Each gas is the one written molecule, though some would condense or form dimers, as those of Al and Ga do strongly. Plane-wave PAW DFT, with no zero-point terms. Learned potentials proposed the structures, r²SCAN+rVV10 converged them, and any other method is a single point on those. RPBE has no dispersion term, so can put a state that dispersion binds, as it does a large adsorbed molecule, far too high. This sort missed our check against the temperatures at which chlorosilanes and TiCl₄ begin to etch fluoride powders, which tests only an order. Over 17 cases, the energy of an atom's whole removal from one flat face in r²SCAN+rVV10 put 28 of 38 like pairs (74%) in the measured order, where the mark was 75% and chance gives 50%. Those cases rest on seven slabs, and no other ligand or sort of surface was tested. With two or more ligands on the atom, one search alone can miss a far lower form. "], "members": [{"member": "1", "note": "[surface] + HI → [vacancy] + ZnFI + HF. Around the vacancy, 1 of the surface's own O has changed site. That state's energy includes this, on which the methods can differ much. The whole face can rebuild to a lower form.", "r²SCAN+rVV10": 1.82, "HSE06-D3(BJ)": 1.56, "rev-vdW-DF2": 1.34, "RPBE": 0.51, "ωB97M-V": 1.71}, {"member": "2", "note": "[surface] + 2 HI → [vacancy] + ZnI₂ + 2 HF. Around the vacancy, 1 of the surface's own O has changed site. That state's energy includes this, on which the methods can differ much. The whole face can rebuild to a lower form.", "r²SCAN+rVV10": 0.93, "HSE06-D3(BJ)": 0.54, "rev-vdW-DF2": 0.51, "RPBE": -0.33, "ωB97M-V": 0.8}], "agreement": {"margin": 0.03, "all methods but RPBE": {"on_each_member's_sign": {"agree": 2, "disagree": 0}, "on_each_pair's_order": {"agree": 1, "disagree": 0}}, "all methods": {"on_each_member's_sign": {"agree": 1, "disagree": 1}, "on_each_pair's_order": {"agree": 1, "disagree": 0}}, "HSE06-D3(BJ) against r²SCAN+rVV10": {"on_each_member's_sign": {"agree": 2, "disagree": 0}, "on_each_pair's_order": {"agree": 1, "disagree": 0}, "mean_difference": -0.325, "mean_absolute_difference_as_percent_of_the_mean_size": 23.6, "mean_absolute_difference_in_changes_between_members_as_percent_of_their_mean_size": 14.6}, "rev-vdW-DF2 against r²SCAN+rVV10": {"on_each_member's_sign": {"agree": 2, "disagree": 0}, "on_each_pair's_order": {"agree": 1, "disagree": 0}, "mean_difference": -0.45, "mean_absolute_difference_as_percent_of_the_mean_size": 32.7, "mean_absolute_difference_in_changes_between_members_as_percent_of_their_mean_size": 6.7}, "ωB97M-V against r²SCAN+rVV10": {"on_each_member's_sign": {"agree": 2, "disagree": 0}, "on_each_pair's_order": {"agree": 1, "disagree": 0}, "mean_difference": -0.12, "mean_absolute_difference_as_percent_of_the_mean_size": 8.7, "mean_absolute_difference_in_changes_between_members_as_percent_of_their_mean_size": 2.2}, "RPBE against r²SCAN+rVV10": {"on_each_member's_sign": {"agree": 1, "disagree": 1}, "on_each_pair's_order": {"agree": 1, "disagree": 0}, "mean_difference": -1.29, "mean_absolute_difference_as_percent_of_the_mean_size": 93.5, "mean_absolute_difference_in_changes_between_members_as_percent_of_their_mean_size": 5.6}}}, {"quantity": "the energy to take up the last ligand from another reagent, in eV", "methods_and_checks": ["A model of a step in thermal atomic layer etching. Materials and reagents are varied systematically, so this pair needn't be a known or workable etch. Each value is the energy of its equation's right side less the left, so a large positive one is a very unfavourable step. What isn't in square brackets is a gas. Each gas is the one written molecule, though some would condense or form dimers, as those of Al and Ga do strongly. Plane-wave PAW DFT, with no zero-point terms. Learned potentials proposed the structures, r²SCAN+rVV10 converged them, and any other method is a single point on those. RPBE has no dispersion term, so can put a state that dispersion binds, as it does a large adsorbed molecule, far too high. This sort missed our check against the temperatures at which chlorosilanes and TiCl₄ begin to etch fluoride powders, which tests only an order. Over 17 cases, the energy of an atom's whole removal from one flat face in r²SCAN+rVV10 put 28 of 38 like pairs (74%) in the measured order, where the mark was 75% and chance gives 50%. Those cases rest on seven slabs, and no other ligand or sort of surface was tested. With two or more ligands on the atom, one search alone can miss a far lower form. "], "members": [{"member": "1", "note": "[surface] + SiI₄ → [Zn with 1 I] + SiFI₃. The whole face can rebuild to a lower form.", "r²SCAN+rVV10": -1.46, "HSE06-D3(BJ)": -1.49, "rev-vdW-DF2": -1.34, "RPBE": -1.01, "ωB97M-V": -1.45}, {"member": "2", "note": "[Zn with 1 I] + SiI₄ → [Zn with 2 I] + SiFI₃. With 2 I, 1 of the surface's own O has changed site. That state's energy includes this, on which the methods can differ much. With 2 I, the Zn atom has moved 4.2 Å from its site, and is already partly removed. The whole face can rebuild to a lower form.", "r²SCAN+rVV10": -1.4, "HSE06-D3(BJ)": -1.19, "rev-vdW-DF2": -1.06, "ωB97M-V": -1.4}]}, {"quantity": "the energy of the whole removal from this site by that reagent, in eV", "methods_and_checks": ["A model of a step in thermal atomic layer etching. Materials and reagents are varied systematically, so this pair needn't be a known or workable etch. Each value is the energy of its equation's right side less the left, so a large positive one is a very unfavourable step. What isn't in square brackets is a gas. Each gas is the one written molecule, though some would condense or form dimers, as those of Al and Ga do strongly. Plane-wave PAW DFT, with no zero-point terms. Learned potentials proposed the structures, r²SCAN+rVV10 converged them, and any other method is a single point on those. RPBE has no dispersion term, so can put a state that dispersion binds, as it does a large adsorbed molecule, far too high. This sort missed our check against the temperatures at which chlorosilanes and TiCl₄ begin to etch fluoride powders, which tests only an order. Over 17 cases, the energy of an atom's whole removal from one flat face in r²SCAN+rVV10 put 28 of 38 like pairs (74%) in the measured order, where the mark was 75% and chance gives 50%. Those cases rest on seven slabs, and no other ligand or sort of surface was tested. With two or more ligands on the atom, one search alone can miss a far lower form. "], "members": [{"member": "1", "note": "[surface] + SiI₄ → [vacancy] + ZnFI + SiFI₃. Around the vacancy, 1 of the surface's own O has changed site. That state's energy includes this, on which the methods can differ much. The whole face can rebuild to a lower form.", "r²SCAN+rVV10": 1.25, "HSE06-D3(BJ)": 1.18, "rev-vdW-DF2": 0.84, "RPBE": 0.03, "ωB97M-V": 1.14}, {"member": "2", "note": "[surface] + 2 SiI₄ → [vacancy] + ZnI₂ + 2 SiFI₃. Around the vacancy, 1 of the surface's own O has changed site. That state's energy includes this, on which the methods can differ much. The whole face can rebuild to a lower form.", "r²SCAN+rVV10": -0.22, "HSE06-D3(BJ)": -0.21, "rev-vdW-DF2": -0.49, "RPBE": -1.3, "ωB97M-V": -0.35}], "agreement": {"margin": 0.03, "all methods but RPBE": {"on_each_member's_sign": {"agree": 2, "disagree": 0}, "on_each_pair's_order": {"agree": 1, "disagree": 0}}, "all methods": {"on_each_member's_sign": {"agree": 1, "disagree": 0, "too_close_to_tell": 1}, "on_each_pair's_order": {"agree": 1, "disagree": 0}}, "HSE06-D3(BJ) against r²SCAN+rVV10": {"on_each_member's_sign": {"agree": 2, "disagree": 0}, "on_each_pair's_order": {"agree": 1, "disagree": 0}, "mean_difference": -0.03, "mean_absolute_difference_as_percent_of_the_mean_size": 5.4, "mean_absolute_difference_in_changes_between_members_as_percent_of_their_mean_size": 5.4}, "rev-vdW-DF2 against r²SCAN+rVV10": {"on_each_member's_sign": {"agree": 2, "disagree": 0}, "on_each_pair's_order": {"agree": 1, "disagree": 0}, "mean_difference": -0.34, "mean_absolute_difference_as_percent_of_the_mean_size": 46.3, "mean_absolute_difference_in_changes_between_members_as_percent_of_their_mean_size": 9.5}, "ωB97M-V against r²SCAN+rVV10": {"on_each_member's_sign": {"agree": 2, "disagree": 0}, "on_each_pair's_order": {"agree": 1, "disagree": 0}, "mean_difference": -0.12, "mean_absolute_difference_as_percent_of_the_mean_size": 16.3, "mean_absolute_difference_in_changes_between_members_as_percent_of_their_mean_size": 1.4}, "RPBE against r²SCAN+rVV10": {"on_each_member's_sign": {"agree": 1, "disagree": 0, "too_close_to_tell": 1}, "on_each_pair's_order": {"agree": 1, "disagree": 0}, "mean_difference": -1.15, "mean_absolute_difference_as_percent_of_the_mean_size": 156.5, "mean_absolute_difference_in_changes_between_members_as_percent_of_their_mean_size": 9.5}}}]}